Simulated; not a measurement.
{"formula": "BaGa2Se4", "space_group": "Cccm", "property": "shifts of the vibrations at Γ with pressure", "method": {"name": "harmonic modes at Γ, from force constants by displacements in r²SCAN+rVV10, in cells with 2% less and more volume, with the shape and atoms relaxed", "program": "The DFT code, with our own scripts for the modes and their slopes", "known_error": "In our tests on 14 insulators without moments, half of 62 measured slopes, all under 10 cm⁻¹ per GPa, were met within 0.4, and nine in ten within 1.1."}, "notes": ["A Grüneisen parameter is −d ln ν/d ln V, and a slope is that times the frequency over the bulk modulus, both at zero pressure and 0 K.", "Under 50 cm⁻¹ neither a Grüneisen parameter nor a slope counts as a value, since a small error in the forces can change them much.", "In our tests, two codes' Grüneisen parameters differed by up to 0.15 for lines above 170 cm⁻¹, and mostly by up to 0.4 for those from 90 to 150, and none under 90 was compared. For a line near 90 cm⁻¹ that pressure softens fast, they were −5.9 and −4.4.", "Polar modes are taken at their transverse frequencies.", "The remaining notes are on the crystal's structure and ground state.", "The gap in r²SCAN+rVV10 is typically 20 to 30% too narrow, by our tests."], "values": {"highest_mode_slope_cm-1_per_GPa": 4.4, "highest_mode_gruneisen_parameter": 0.48, "least_gruneisen_parameter_of_modes_from_50_cm-1": -0.3, "modes": [{"frequency_cm-1": 33, "symmetry": "B3g", "allowed_in": "Raman", "gruneisen_parameter": null, "slope_cm-1_per_GPa": null, "kinetic_energy_and_motion": "Ba 71%, Se 29%"}, {"frequency_cm-1": 46, "symmetry": "B2u", "allowed_in": "infrared", "gruneisen_parameter": null, "slope_cm-1_per_GPa": null, "kinetic_energy_and_motion": "Se 66%, Ga 34%"}, {"frequency_cm-1": 46, "symmetry": "B3u", "allowed_in": "infrared", "gruneisen_parameter": null, "slope_cm-1_per_GPa": null, "kinetic_energy_and_motion": "Se 66%, Ga 31%"}, {"frequency_cm-1": 54, "symmetry": "B2g", "allowed_in": "Raman", "gruneisen_parameter": 1.1, "slope_cm-1_per_GPa": 1.9, "kinetic_energy_and_motion": "Ba 54%, Se 44%"}, {"frequency_cm-1": 62, "symmetry": "Au", "allowed_in": "neither Raman nor infrared", "gruneisen_parameter": 1.9, "slope_cm-1_per_GPa": 3.7, "kinetic_energy_and_motion": "Se 58%, Ga 42%"}, {"frequency_cm-1": 62, "symmetry": "B3u", "allowed_in": "infrared", "gruneisen_parameter": 1.1, "slope_cm-1_per_GPa": 2.1, "kinetic_energy_and_motion": "Ba 64%, Se 23%"}, {"frequency_cm-1": 73, "symmetry": "B3g", "allowed_in": "Raman", "gruneisen_parameter": -0.3, "slope_cm-1_per_GPa": -0.7, "kinetic_energy_and_motion": "Se 60%, Ga 35%"}, {"frequency_cm-1": 82, "symmetry": "B2g", "allowed_in": "Raman", "gruneisen_parameter": 0.3, "slope_cm-1_per_GPa": 0.7, "kinetic_energy_and_motion": "Se 49%, Ga 35%, Ba 17%"}, {"frequency_cm-1": 85, "symmetry": "B2u", "allowed_in": "infrared", "gruneisen_parameter": 1.4, "slope_cm-1_per_GPa": 3.6, "kinetic_energy_and_motion": "Ba 56%, Se 29%"}, {"frequency_cm-1": 86, "symmetry": "B1g", "allowed_in": "Raman", "gruneisen_parameter": 0.0, "slope_cm-1_per_GPa": -0.1, "kinetic_energy_and_motion": "Ga 42%, Se 42%, Ba 16%"}, {"frequency_cm-1": 86, "symmetry": "B1u", "allowed_in": "infrared", "gruneisen_parameter": 1.1, "slope_cm-1_per_GPa": 3.1, "kinetic_energy_and_motion": "Ba 51%, Se 33%, Ga 16%"}, {"frequency_cm-1": 93, "symmetry": "Ag", "allowed_in": "Raman", "gruneisen_parameter": 0.2, "slope_cm-1_per_GPa": 0.5, "kinetic_energy_and_motion": "Ga 54%, Se 46%"}, {"frequency_cm-1": 99, "symmetry": "B2g", "allowed_in": "Raman", "gruneisen_parameter": 1.5, "slope_cm-1_per_GPa": 4.7, "kinetic_energy_and_motion": "Se 89%"}, {"frequency_cm-1": 107, "symmetry": "B3g", "allowed_in": "Raman", "gruneisen_parameter": 2.3, "slope_cm-1_per_GPa": 7.7, "kinetic_energy_and_motion": "Se 73%, Ba 23%"}, {"frequency_cm-1": 109, "symmetry": "B1g", "allowed_in": "Raman", "gruneisen_parameter": 1.5, "slope_cm-1_per_GPa": 5.2, "kinetic_energy_and_motion": "Ba 81%"}, {"frequency_cm-1": 119, "symmetry": "B3g", "allowed_in": "Raman", "gruneisen_parameter": 1.4, "slope_cm-1_per_GPa": 5.3, "kinetic_energy_and_motion": "Se 88%"}, {"frequency_cm-1": 123, "symmetry": "Au", "allowed_in": "neither Raman nor infrared", "gruneisen_parameter": 0.9, "slope_cm-1_per_GPa": 3.5, "kinetic_energy_and_motion": "Se 99%"}, {"frequency_cm-1": 127, "symmetry": "B3u", "allowed_in": "infrared", "gruneisen_parameter": 1.2, "slope_cm-1_per_GPa": 4.9, "kinetic_energy_and_motion": "Se 84%"}, {"frequency_cm-1": 130, "symmetry": "B2u", "allowed_in": "infrared", "gruneisen_parameter": 1.4, "slope_cm-1_per_GPa": 5.7, "kinetic_energy_and_motion": "Se 79%, Ba 17%"}, {"frequency_cm-1": 132, "symmetry": "B2g", "allowed_in": "Raman", "gruneisen_parameter": 2.0, "slope_cm-1_per_GPa": 8.4, "kinetic_energy_and_motion": "Se 65%, Ba 26%"}, {"frequency_cm-1": 135, "symmetry": "B1u", "allowed_in": "infrared", "gruneisen_parameter": 1.6, "slope_cm-1_per_GPa": 6.7, "kinetic_energy_and_motion": "Se 72%, Ba 26%"}, {"frequency_cm-1": 153, "symmetry": "Ag", "allowed_in": "Raman", "gruneisen_parameter": 0.1, "slope_cm-1_per_GPa": 0.3, "kinetic_energy_and_motion": "Se 66%, Ga 34%"}, {"frequency_cm-1": 154, "symmetry": "B1g", "allowed_in": "Raman", "gruneisen_parameter": 0.1, "slope_cm-1_per_GPa": 0.3, "kinetic_energy_and_motion": "Se 69%, Ga 30%"}, {"frequency_cm-1": 175, "symmetry": "B3u", "allowed_in": "infrared", "gruneisen_parameter": 0.45, "slope_cm-1_per_GPa": 2.5, "kinetic_energy_and_motion": "Se 100%"}, {"frequency_cm-1": 179, "symmetry": "B2u", "allowed_in": "infrared", "gruneisen_parameter": 0.65, "slope_cm-1_per_GPa": 3.7, "kinetic_energy_and_motion": "Se 96%"}, {"frequency_cm-1": 199, "symmetry": "B1g", "allowed_in": "Raman", "gruneisen_parameter": 0.29, "slope_cm-1_per_GPa": 1.9, "kinetic_energy_and_motion": "Se 79%, Ga 21%; stretches Ga–Se"}, {"frequency_cm-1": 199, "symmetry": "Ag", "allowed_in": "Raman", "gruneisen_parameter": 0.29, "slope_cm-1_per_GPa": 1.9, "kinetic_energy_and_motion": "Se 78%, Ga 22%; stretches Ga–Se"}, {"frequency_cm-1": 203, "symmetry": "B3g", "allowed_in": "Raman", "gruneisen_parameter": 0.65, "slope_cm-1_per_GPa": 4.2, "kinetic_energy_and_motion": "Ga 51%, Se 49%; stretches Ga–Se"}, {"frequency_cm-1": 208, "symmetry": "B2g", "allowed_in": "Raman", "gruneisen_parameter": 0.73, "slope_cm-1_per_GPa": 4.8, "kinetic_energy_and_motion": "Se 54%, Ga 45%; stretches Ga–Se"}, {"frequency_cm-1": 212, "symmetry": "Ag", "allowed_in": "Raman", "gruneisen_parameter": 0.74, "slope_cm-1_per_GPa": 4.9, "kinetic_energy_and_motion": "Se 76%, Ga 24%; stretches Ga–Se"}, {"frequency_cm-1": 214, "symmetry": "B1g", "allowed_in": "Raman", "gruneisen_parameter": 0.8, "slope_cm-1_per_GPa": 5.4, "kinetic_energy_and_motion": "Se 74%, Ga 24%; stretches Ga–Se"}, {"frequency_cm-1": 214, "symmetry": "B3u", "allowed_in": "infrared", "gruneisen_parameter": 0.35, "slope_cm-1_per_GPa": 2.4, "kinetic_energy_and_motion": "Ga 65%, Se 34%; stretches Ga–Se"}, {"frequency_cm-1": 215, "symmetry": "B2u", "allowed_in": "infrared", "gruneisen_parameter": 0.35, "slope_cm-1_per_GPa": 2.4, "kinetic_energy_and_motion": "Ga 63%, Se 37%; stretches Ga–Se"}, {"frequency_cm-1": 249, "symmetry": "B1u", "allowed_in": "infrared", "gruneisen_parameter": 0.39, "slope_cm-1_per_GPa": 3.1, "kinetic_energy_and_motion": "Ga 58%, Se 42%; stretches Ga–Se"}, {"frequency_cm-1": 253, "symmetry": "B3u", "allowed_in": "infrared", "gruneisen_parameter": 0.51, "slope_cm-1_per_GPa": 4.1, "kinetic_energy_and_motion": "Ga 60%, Se 40%; stretches Ga–Se"}, {"frequency_cm-1": 253, "symmetry": "B2u", "allowed_in": "infrared", "gruneisen_parameter": 0.53, "slope_cm-1_per_GPa": 4.2, "kinetic_energy_and_motion": "Ga 59%, Se 40%; stretches Ga–Se"}, {"frequency_cm-1": 271, "symmetry": "Au", "allowed_in": "neither Raman nor infrared", "gruneisen_parameter": 0.39, "slope_cm-1_per_GPa": 3.4, "kinetic_energy_and_motion": "Ga 57%, Se 43%; stretches Ga–Se"}, {"frequency_cm-1": 290, "symmetry": "Ag", "allowed_in": "Raman", "gruneisen_parameter": 0.5, "slope_cm-1_per_GPa": 4.6, "kinetic_energy_and_motion": "Ga 66%, Se 34%; stretches Ga–Se"}, {"frequency_cm-1": 291, "symmetry": "B1g", "allowed_in": "Raman", "gruneisen_parameter": 0.48, "slope_cm-1_per_GPa": 4.4, "kinetic_energy_and_motion": "Ga 70%, Se 30%; stretches Ga–Se"}], "bulk_modulus_GPa": 32, "percent_change_of_axes_for_1_percent_of_volume": {"a": 0.2, "b": 0.39, "c": 0.41}}, "structure": {"cell": {"a": 6.269, "b": 11.285, "c": 11.334}, "sites": [["Ba", "4a", 0, 0, 0.25], ["Ga", "8l", 0.0007, 0.2573, 0], ["Se", "8k", 0.25, 0.25, 0.163], ["Se", "8l", 0.2405, 0.9131, 0]], "relaxed_in": "r²SCAN+rVV10", "starting_structure": "a calculated one from the Materials Project"}, "ground_state": {"method": "r²SCAN+rVV10", "program": "dft", "energy_above_hull_meV_per_atom": 0, "magnetic_order": "none"}, "notes_on_the_results": {"notes": ["A separate calculation of its harmonic spectrum, by frozen waves, found no imaginary mode at its own wavevectors."]}, "run_times": {"this_property": ["r²SCAN+rVV10 relaxation in a fixed cell, 6 runs (14 atoms, 108 k-points): from 12 s (1 step) to 19 s (4 steps) on 16 vCPUs (AMD EPYC), summing to 94 s.", "r²SCAN+rVV10 finite-difference Γ-point phonons with their ground state, 3 runs (14 atoms, 48 k-points): 98 s to 2.4 min each on 16 vCPUs (Intel Xeon), summing to 5.7 min.", "Together these used 1.9 vCPU-hours."]}}